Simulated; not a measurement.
{"title": "Next cycle's ligand exchange, on α-cristobalite SiO₂(101) with 4.9 single silanols per nm²: first GeCl₄ binds at O–H and loses Cl as HCl; then H₂O replaces the grafted group's Cl with OH, releasing HCl (three times); and in this step LaCp₃ binds at the grafted group's O–H and loses Cp as CpH", "sort": "next cycle's ligand exchange", "process": "Steps of this sort occur in a precursor's half-cycle of atomic layer deposition. These molecules and this surface are one of many combinations that were calculated for comparison, and need not be a working process.", "equation": "Ge–O–H* + LaCp₃ → Ge–O–La(C₅H₅)₂* + CpH", "notation": "A star marks what is bound to the surface. The atoms before a grafted atom count the surface's hydrogens that its ligands have taken, and it may be bonded to more. Cp is cyclopentadienyl.", "surface": "α-cristobalite SiO₂(101) with 4.9 single silanols per nm², carrying the product of O–H* + GeCl₄ → O–GeCl₃* + HCl, and then of O–GeCl₃* + H₂O → O–GeCl₂(OH)* + HCl, and then of O–GeCl₂(OH)* + H₂O → O–GeCl(OH)₂* + HCl, and then of O–GeCl(OH)₂* + H₂O → O–Ge(OH)₃* + HCl. Its Ge atom is bonded to one O of the face's own", "molecules": ["GeCl₄, germanium tetrachloride", "H₂O, water", "LaCp₃, tris(cyclopentadienyl)lanthanum", "CpH, cyclopentadiene"], "series": [{"series": "on α-cristobalite SiO₂(101) with 4.9 single silanols per nm², at a grafted M–OH: LaCp₃ binds at O–H and loses Cp as CpH", "what_changes": "the hydroxide or amide that is grafted beneath", "here": "Ge(OH)₃"}], "method": {"slab": "The slab was cut from the bulk crystal, with two sheets of tetrahedra. Its lowest layers are held at the bulk's places, and their cut bonds are capped with H. Its top was annealed with the learned potential PET-MAD-S 1.6, and r²SCAN+rVV10 then chose among several forms. The cell has r²SCAN+rVV10's own lattice constants. For this record DFT relaxed all but the 40 held atoms of the slab's 118 (GeSi₃₂H₁₈O₆₇), in a periodic cell of 12.86 by 12.86 Å at 99° (1.63 nm²) that is 27.5 Å high. Any DFT that went into making the slab beforehand, as for its lattice constants, was done in our DFT code, another plane-wave PAW code.", "dft": "Plane-wave PAW DFT in VASP 6.6.1, with a cutoff of 500 eV, the Γ point alone, Gaussian smearing of 0.01 eV and a dipole correction. Each gas is one molecule in a box, at the same cutoff. The PAW datasets are VASP's C_GW_new, Ge_d, H_GW, La_GW, O_GW_new and Si, whose projectors are applied in real space on slabs. Structures were converged on r²SCAN+rVV10's own forces, to 0.03 eV/Å unless a doubt says otherwise, by our optimiser, in which a learned potential only chooses the next point. Each energy is then a single point from a fresh start, with its total moment held at a whole number. Where a closed shell on a slab had orbitals that polarise easily, or a narrow gap, a start with opposed moments was tried too, and a triplet if that won, if the gap was narrow or, in r²SCAN+rVV10, if one atom had filled and empty levels close together. A molecule with a small gap was tried at other total moments. Other methods began from r²SCAN+rVV10's moments, and on a slab kept an open shell's total. The lowest state is given, and that search can miss a lower one. The values in HSE06-D3(BJ), rev-vdW-DF2 and RPBE are such single points on r²SCAN+rVV10's structures, and not those methods' own minima or saddles. RPBE has no dispersion term, so can put a state that dispersion binds, as it does a large adsorbed molecule, far too high. Short launches in RPBE start each run, seed its spins, and print the charges of r²SCAN+rVV10's orbitals, which they then hold still. Their energies and forces, of which VASP can warn, aren't used.", "search": "Paths were searched with the potential PET-MAD (PET-MAD-S 1.6, learned from r²SCAN without spin), with D3(BJ) added. From 8 choices of reacting atoms it relaxed 224 poses with the bonds half made, tried to climb from 32 of them to saddles, and drove the bonds from 20 other starts, and found 49 paths, repeats included. The choices were of these sorts: at an OH bonded to one Ge, with that group's own hydrogen; at an OH bonded to one Ge, with the proton of a neighbour, an OH bonded to one Ge. A second learned potential made 184 further searches for saddles and relaxed 200 poses of the adsorbed gas. The path that is given began as the second potential's proposal. 10 of the lowest paths were then tried in DFT. The record gives one that runs downhill from the gas if there is one, and otherwise the lowest, preferring those without side reactions. Each saddle has a negative curvature in DFT, and was followed down on both sides. A lower path, or another reaction altogether, may exist. Any barrier between the gas and the path's start wasn't searched for in DFT.", "clusters": "A value “on a cluster” is the slab's in HSE06-D3(BJ), plus the named method's less HSE06-D3(BJ)'s on C15H19GeLaO, which is cut from each structure around the reacting atoms, with H on its 3 cut bonds. A gas is its own cluster. Those runs are PySCF's, all-electron and scalar-relativistic (X2C), with density fitting and no counterpoise correction. The functionals are in x2c-TZVPPall with added diffuse functions, and the VV10 and rVV10 terms are evaluated on densities that were converged without them. Whatever the cluster leaves out, such as most of a molecule's binding by dispersion, stays the hybrid's. As a test of the cut, the change from r²SCAN+rVV10 to HSE06-D3(BJ) in the barrier differs by 0.03 eV between cluster and slab, or 5% of that value. In six other cases, ωB97M-V's values on a cluster lay a mean 0.07 eV (6%) from its values on the whole slab in our DFT code, mostly binding more, and 0.19 eV (25%) for one adsorption.", "zero_point_terms": "They are harmonic, from the vibrations of 14 atoms at and around the reacting bonds, with all the others held. Each is for r²SCAN+rVV10's own states, and needn't suit a method whose value is between others. None is given for a value whose free molecule isn't wholly among those atoms. DFT's are from central differences of 0.03 Å, which soften the turning of an X–H, so that a free H₂'s or HF's reads up to about 200i cm⁻¹. "}, "known_errors": ["This sort of step missed our check against measurements. Against 4 measured apparent activation energies, of silanes with silica's OH and of water with Al–CH₃, with zero-point terms added, r²SCAN+rVV10 was off by 0.27 eV on average (31% of their mean size), and too low in 2. On the same structures the error was 0.26 eV (30%) in HSE06-D3(BJ), 0.28 eV (33%) in rev-vdW-DF2, 0.48 eV (56%) in RPBE. Of 5 differences over 0.3 eV between those cases, r²SCAN+rVV10 had the right sign in 3, and was off by 0.45 eV (55%) on average. One reference was measured in supercritical CO₂, and one is our slope through two measured rates. No barrier of a metal precursor, or on a nitride, was checked. As a rough test of energies, one molecule's ligand exchanges in r²SCAN+rVV10 released this share of a whole cycle's measured heat, which includes the film's condensation: 72% for Al₂O₃. These checks, and any counts of repeated searches, are from calculations in our DFT code, another code. On our DFT code's structures for 81 cases, VASP's barriers and energies differed from that code's by a mean 0.016 eV in r²SCAN+rVV10 (1.4% of their mean size), by 0.009 eV or less in HSE06-D3(BJ) and RPBE (under 1%), and by 0.031 eV in rev-vdW-DF2 (3%). In the 38 quickest of 64 cases that were repeated whole, r²SCAN+rVV10's values differed by a median 0.013 eV (1%). But three of those searches ended with another path or site, and had values up to fourfold, or 1.5 eV, apart.", "In 97 random steps of this kind, searched with one potential, a second search with twice the tries found a path more than 0.1 eV lower, or one with no barrier, in 16, where barriers averaged 0.9 eV. Three slower ones hadn't ended, and neither search can find a mechanism that wasn't among its routes.", "In our DFT code, a finer k-mesh moved barriers and reaction energies by under 0.01 eV on average (under 1%), and by 0.17 eV at most.", "Energies are electronic ones, extrapolated to no smearing, with no zero-point, thermal or entropy terms and no spin–orbit coupling. They hold for this slab and coverage, and the slab's size wasn't varied for this case."], "reacting_bonds": {"site_and_mechanism": "at an OH bonded to one Ge, with that group's own hydrogen", "bonds_to_form": ["H116–C130", "La119–O115"], "bonds_to_break": ["O115–H116"], "bonds_free_to_break_or_stay": ["La119–C130", "La119–C131", "La119–C132", "La119–C133", "La119–C134"]}, "outcome": "One saddle was found on the path. The path's largest rise is from the path's start to the products apart.", "values": [{"quantity": "barrier", "definition": "The energy of the saddle less that of the path's start.", "eV": {"r²SCAN+rVV10": 0.62, "HSE06-D3(BJ)": 0.69, "rev-vdW-DF2": 0.54, "RPBE": 0.56, "ωB97M-V on a cluster": 0.85}, "agreement": "The slab's 3 methods with dispersion span 0.15 eV, or 24% of r²SCAN+rVV10's value.", "zero_point_term_to_add_eV": {"r²SCAN+rVV10": -0.15}}, {"quantity": "saddle's energy from the gas", "definition": "The energy of the saddle less that of the reactants apart. It's negative where the saddle lies below the gas's level.", "eV": {"r²SCAN+rVV10": -0.85, "HSE06-D3(BJ)": -0.8, "rev-vdW-DF2": -0.76, "RPBE": 0.65, "ωB97M-V on a cluster": -0.69}, "agreement": "The slab's 3 methods with dispersion agree on the sign, and span 0.09 eV, or 11% of r²SCAN+rVV10's value. RPBE, without dispersion, has the opposite sign to r²SCAN+rVV10."}, {"quantity": "reverse barrier", "definition": "The energy of the saddle less that of the path's end.", "eV": {"r²SCAN+rVV10": 0.37, "HSE06-D3(BJ)": 0.44, "rev-vdW-DF2": 0.37, "RPBE": 0.52, "ωB97M-V on a cluster": 0.58}, "agreement": "The slab's 3 methods with dispersion span 0.07 eV, or 19% of r²SCAN+rVV10's value.", "zero_point_term_to_add_eV": {"r²SCAN+rVV10": -0.13}}, {"quantity": "largest rise", "definition": "Each method's own largest rise from one state to a later one, between the reactants and the products, among the states that it calculated. In r²SCAN+rVV10 it's from the path's start to the products apart.", "eV": {"r²SCAN+rVV10": 1.01, "HSE06-D3(BJ)": 0.95, "rev-vdW-DF2": 0.86, "RPBE": 0.65, "ωB97M-V on a cluster": 1.05}, "agreement": "The slab's 3 methods with dispersion span 0.15 eV, or 15% of r²SCAN+rVV10's value.", "zero_point_term_to_add_eV": {"r²SCAN+rVV10": -0.04}}, {"quantity": "adsorption energy", "definition": "The energy of the path's start less that of the reactants apart. It's negative where the gas binds, before it reacts. Only places near the reacting sites were searched.", "eV": {"r²SCAN+rVV10": -1.47, "HSE06-D3(BJ)": -1.49, "rev-vdW-DF2": -1.3, "RPBE": 0.09, "ωB97M-V on a cluster": -1.55}, "agreement": "The slab's 3 methods with dispersion agree on the sign, and span 0.19 eV, or 13% of r²SCAN+rVV10's value. RPBE, without dispersion, has the opposite sign to r²SCAN+rVV10."}, {"quantity": "reaction energy", "definition": "The energy of the products apart less that of the reactants apart. It's negative where the step releases energy. The surface after was relaxed from this path's end, and may not be in its lowest form.", "eV": {"r²SCAN+rVV10": -0.46, "HSE06-D3(BJ)": -0.54, "rev-vdW-DF2": -0.44, "RPBE": 0.27, "ωB97M-V on a cluster": -0.5}, "agreement": "The slab's 3 methods with dispersion agree on the sign, and span 0.10 eV, or 22% of r²SCAN+rVV10's value. RPBE, without dispersion, has the opposite sign to r²SCAN+rVV10."}, {"quantity": "reaction energy to the lowest product found", "definition": "The same equation's energy, to the lowest product of a separate search over sites and conformers, which a learned potential proposed and DFT relaxed. No path to that product was calculated. This case's series take this value. Its route or site, before it relaxed: at an OH bonded to one Ge, with that group's own hydrogen. In it O113 is bonded to Ge112 and La119.", "eV": {"r²SCAN+rVV10": -0.91, "HSE06-D3(BJ)": -1.03, "rev-vdW-DF2": -0.88, "RPBE": -0.29}, "agreement": "The slab's 3 methods with dispersion agree on the sign, and span 0.15 eV, or 16% of r²SCAN+rVV10's value. RPBE, without dispersion, has the same sign as r²SCAN+rVV10."}, {"quantity": "reaction energy before anything leaves", "definition": "The energy of the path's end less that of the reactants apart.", "eV": {"r²SCAN+rVV10": -1.22, "HSE06-D3(BJ)": -1.23, "rev-vdW-DF2": -1.13, "RPBE": 0.13, "ωB97M-V on a cluster": -1.27}, "agreement": "The slab's 3 methods with dispersion agree on the sign, and span 0.10 eV, or 8% of r²SCAN+rVV10's value. RPBE, without dispersion, has the opposite sign to r²SCAN+rVV10."}, {"quantity": "desorption energy of what leaves", "definition": "The energy of the products apart less that of the path's end. It includes the surface's relaxation afterwards, and no barrier to it was searched for.", "eV": {"r²SCAN+rVV10": 0.76, "HSE06-D3(BJ)": 0.69, "rev-vdW-DF2": 0.7, "RPBE": 0.15, "ωB97M-V on a cluster": 0.77}, "agreement": "The slab's 3 methods with dispersion agree on the sign, and span 0.07 eV, or 9% of r²SCAN+rVV10's value. RPBE, without dispersion, has the same sign as r²SCAN+rVV10.", "zero_point_term_to_add_eV": {"r²SCAN+rVV10": -0.02}}], "rate_constants": {"about": "log₁₀ of rates in s⁻¹ over one saddle at one site, by harmonic transition-state theory. Each takes its method's energies, and r²SCAN+rVV10's quantum vibrations of the atoms that the zero-point terms cover, with those under 50 cm⁻¹ raised to that. The spread is that of the methods with dispersion. It isn't the whole error, since tunnelling, other paths, anharmonic motion and the other atoms' entropy are left out. None is given where a barrier is too low for the theory, or from a molecule that the method binds by under 3kT. They haven't been checked against measurements, and aren't rates of growth or etching.", "tables": [{"of": "From the path's start over the saddle. The molecule can desorb instead, so this doesn't rank gases by how readily they react. The products lie above this saddle, so the whole step can be far slower.", "rates": [{"celsius": 100, "log10_per_second": {"r²SCAN+rVV10": 6.5, "HSE06-D3(BJ)": 5.5, "rev-vdW-DF2": 7.5, "RPBE": null, "ωB97M-V on a cluster": 3.3}, "spread_in_decades": 4.2}, {"celsius": 200, "log10_per_second": {"r²SCAN+rVV10": 7.9, "HSE06-D3(BJ)": 7.1, "rev-vdW-DF2": 8.7, "RPBE": null, "ωB97M-V on a cluster": 5.4}, "spread_in_decades": 3.3}, {"celsius": 300, "log10_per_second": {"r²SCAN+rVV10": 8.8, "HSE06-D3(BJ)": 8.1, "rev-vdW-DF2": 9.5, "RPBE": null, "ωB97M-V on a cluster": 6.7}, "spread_in_decades": 2.8}, {"celsius": 400, "log10_per_second": {"r²SCAN+rVV10": 9.4, "HSE06-D3(BJ)": 8.9, "rev-vdW-DF2": 10.0, "RPBE": null, "ωB97M-V on a cluster": 7.7}, "spread_in_decades": 2.3}]}, {"of": "Backwards from the path's end over the saddle. The molecule can desorb instead, so this doesn't rank gases by how readily they react.", "rates": [{"celsius": 100, "log10_per_second": {"r²SCAN+rVV10": 9.0, "HSE06-D3(BJ)": 8.1, "rev-vdW-DF2": 9.0, "RPBE": 7.0, "ωB97M-V on a cluster": 6.2}, "spread_in_decades": 2.8}, {"celsius": 200, "log10_per_second": {"r²SCAN+rVV10": 9.7, "HSE06-D3(BJ)": 9.0, "rev-vdW-DF2": 9.7, "RPBE": null, "ωB97M-V on a cluster": 7.5}, "spread_in_decades": 2.2}, {"celsius": 300, "log10_per_second": {"r²SCAN+rVV10": 10.2, "HSE06-D3(BJ)": 9.6, "rev-vdW-DF2": 10.2, "RPBE": null, "ωB97M-V on a cluster": 8.4}, "spread_in_decades": 1.8}, {"celsius": 400, "log10_per_second": {"r²SCAN+rVV10": 10.5, "HSE06-D3(BJ)": 10.0, "rev-vdW-DF2": 10.5, "RPBE": null, "ωB97M-V on a cluster": 9.0}, "spread_in_decades": 1.5}]}]}, "notes": ["HSE06-D3(BJ)'s exact exchange is on VASP's coarser grid (PRECFOCK = Fast). "], "states": {"about": "All of these are r²SCAN+rVV10's, unless a key names another method. An atom's number is its place in the cell, and a bonded neighbour is any atom within about 1.3 times the sum of the covalent radii, which at a saddle can be a mere contact. Energies count from the surface before the step, with any arriving gas far away. An imaginary wavenumber is from DFT's curvature along a direction that the optimiser's model gave, so its size is roughly a lower limit. Stiff vibrations are the harmonic ones above 1300 cm⁻¹, of the atoms around the reacting bonds alone. A slab's gap and edges are those of the whole thin slab at its k-points, surface states and underside included, so they aren't the material's own. Where a molecule has no bound empty level, its LUMO is a state of its box. The dipole is the whole cell's, and is positive where its positive end is on top. Bader's charges are from VASP's smooth valence density, in basins that critic2 found, and in tests lay up to 0.23 e from those of our DFT code (about 6% of Si's, and 10% of H's). Bader's charges are left out where their basins were doubtful, and on a slab with covalent bonds between like atoms, where their signs can mislead. Hirshfeld's are on another scale, and are usually several times smaller. ", "in_order": [{"state": "the surface before the step", "is": "a minimum", "lengths_Å": {"O115–H116": 0.96}, "stiff_vibrations_per_cm": [3807], "bonded_neighbours_Å": {"O115": "H116 0.96, Ge112 1.74", "H116": "O115 0.96"}, "bader_charges_e": {"O115": -1.24, "H116": 0.65}, "hirshfeld_charges_e": {"O115": -0.3, "H116": 0.17}, "gap_eV": {"r²SCAN+rVV10": 6.47, "HSE06-D3(BJ)": 7.57}, "band_edges_from_the_vacuum_eV": {"r²SCAN+rVV10": {"highest_filled": -8.07, "lowest_empty": -1.61}, "HSE06-D3(BJ)": {"highest_filled": -9.0, "lowest_empty": -1.44}}, "dipole_e_Å": 0.05}, {"state": "the arriving gas", "is": "a molecule of LaC₁₅H₁₅", "lengths_Å": {"La119–C130": 2.82, "La119–C131": 2.82, "La119–C132": 2.84, "La119–C133": 2.83, "La119–C134": 2.82}, "bonded_neighbours_Å": {"La119": "15 C at 2.81 to 2.85", "C130": "H135 1.08, C134 1.41, C131 1.42, La119 2.82", "C131": "H136 1.08, C132 1.41, C130 1.42, La119 2.82", "C132": "H137 1.08, C131 1.41, C133 1.41, La119 2.84", "C133": "H138 1.08, C132 1.41, C134 1.42, La119 2.83", "C134": "H139 1.08, C130 1.41, C133 1.42, La119 2.82"}, "homo_lumo_gap_eV": {"r²SCAN+rVV10": 3.19, "HSE06-D3(BJ)": 3.77}}, {"state": "the path's start", "is": "a minimum", "energy_eV": -1.47, "lengths_Å": {"H116–C130": 2.39, "La119–O115": 2.56, "O115–H116": 0.97, "La119–C130": 2.91, "La119–C131": 2.88, "La119–C132": 2.82, "La119–C133": 2.81, "La119–C134": 2.87}, "bonded_neighbours_Å": {"O115": "H116 0.97, Ge112 1.77, La119 2.56", "H116": "O115 0.97", "La119": "O115 2.56, 15 C at 2.81 to 2.91", "C130": "H135 1.09, C134 1.41, C131 1.41, La119 2.91", "C131": "H136 1.08, C132 1.41, C130 1.41, La119 2.88", "C132": "H137 1.08, C131 1.41, C133 1.42, La119 2.82", "C133": "H138 1.08, C134 1.41, C132 1.42, La119 2.81", "C134": "H139 1.08, C133 1.41, C130 1.41, La119 2.87"}, "gap_eV": {"r²SCAN+rVV10": 3.27, "HSE06-D3(BJ)": 3.97}, "dipole_e_Å": -0.02}, {"state": "the saddle", "is": "a saddle", "energy_eV": -0.85, "lengths_Å": {"H116–C130": 1.33, "La119–O115": 2.35, "O115–H116": 1.32, "La119–C130": 3.1, "La119–C131": 3.1, "La119–C132": 2.99, "La119–C133": 2.98, "La119–C134": 3.07}, "angles_deg": {"O115–H116–C130": 168, "La119–C130–H116": 54, "H116–O115–La119": 83, "C130–La119–O115": 56, "C131–La119–O115": 73, "C132–La119–O115": 98, "C133–La119–O115": 99, "C134–La119–O115": 74}, "imaginary_wavenumber_per_cm": 965, "bonded_neighbours_Å": {"O115": "Ge112 1.72, La119 2.35", "H116": "C130 1.33, La119 2.55", "La119": "O115 2.35, H116 2.55, 15 C at 2.79 to 3.10", "C130": "H135 1.09, H116 1.33, C131 1.45, C134 1.45, La119 3.10", "C131": "H136 1.08, C132 1.38, C130 1.45, La119 3.10", "C132": "H137 1.08, C131 1.38, C133 1.44, La119 2.99", "C133": "H138 1.08, C134 1.38, C132 1.44, La119 2.98", "C134": "H139 1.08, C133 1.38, C130 1.45, La119 3.07"}, "gap_eV": {"r²SCAN+rVV10": 3.19, "HSE06-D3(BJ)": 3.89}, "dipole_e_Å": 0.68}, {"state": "the path's end", "is": "a minimum", "energy_eV": -1.22, "lengths_Å": {"H116–C130": 1.1, "La119–O115": 2.2, "O115–H116": 2.34, "La119–C130": 3.45, "La119–C131": 3.35, "La119–C132": 3.18, "La119–C133": 3.14, "La119–C134": 3.28}, "bonded_neighbours_Å": {"O115": "Ge112 1.71, La119 2.20", "H116": "C130 1.10", "La119": "O115 2.20, 12 C at 2.78 to 3.18", "C130": "H135 1.10, H116 1.10, C131 1.49, C134 1.49", "C131": "H136 1.08, C132 1.35, C130 1.49", "C132": "H137 1.08, C131 1.35, C133 1.46, La119 3.18", "C133": "H138 1.08, C134 1.35, C132 1.46, La119 3.14", "C134": "H139 1.08, C133 1.35, C130 1.49"}, "gap_eV": {"r²SCAN+rVV10": 2.43, "HSE06-D3(BJ)": 3.22}, "dipole_e_Å": 1.26}, {"state": "the surface after the step", "is": "a minimum", "lengths_Å": {"La119–O115": 2.18}, "bonded_neighbours_Å": {"O115": "Ge112 1.71, La119 2.18", "La119": "O115 2.18, 10 C at 2.75 to 2.86"}, "gap_eV": {"r²SCAN+rVV10": 3.9, "HSE06-D3(BJ)": 4.38}, "band_edges_from_the_vacuum_eV": {"r²SCAN+rVV10": {"highest_filled": -5.45, "lowest_empty": -1.55}, "HSE06-D3(BJ)": {"highest_filled": -5.88, "lowest_empty": -1.5}}, "dipole_e_Å": 0.84}, {"state": "the leaving gas", "is": "a molecule of C₅H₆", "lengths_Å": {"H116–C130": 1.1}, "bonded_neighbours_Å": {"H116": "C130 1.10", "C130": "H116 1.10, H135 1.10, C131 1.49, C134 1.50", "C131": "H136 1.08, C132 1.35, C130 1.49", "C132": "H137 1.08, C131 1.35, C133 1.46", "C133": "H138 1.08, C134 1.35, C132 1.46", "C134": "H139 1.08, C133 1.35, C130 1.50"}, "hirshfeld_charges_e": {"H116": 0.06, "C130": -0.07, "C131": -0.05, "C132": -0.06, "C133": -0.06, "C134": -0.05}, "homo_lumo_gap_eV": {"r²SCAN+rVV10": 4.14, "HSE06-D3(BJ)": 4.99}}]}, "structures": {"about": "Positions in Å of the reacting groups and the atoms that hold them, with the vacuum along +z. The slab is periodic in its plane, so two bonded atoms may be printed a cell apart. The minima and saddles are r²SCAN+rVV10's.", "the path's start": "Ge112 1.18 11.98 15.30; O115 1.11 10.97 16.75; H116 1.19 11.48 17.57; La119 0.60 8.64 17.67; C120 -1.48 7.20 16.42; C121 -1.21 8.26 15.52; C122 -1.68 9.46 16.12; C123 -2.23 9.14 17.38; C124 -2.10 7.74 17.56; H125 -1.25 6.16 16.24; H126 -0.73 8.18 14.55; H127 -1.64 10.45 15.67; H128 -2.68 9.83 18.07; H129 -2.46 7.18 18.42; C130 1.10 10.58 19.78; C131 -0.25 10.18 19.95; C132 -0.24 8.83 20.36; C133 1.11 8.40 20.43; C134 1.93 9.48 20.07; H135 1.44 11.59 19.56; H136 -1.12 10.80 19.83; H137 -1.11 8.23 20.59; H138 1.45 7.41 20.73; H139 3.01 9.48 20.05; C140 3.25 7.51 17.74; C141 2.42 6.46 17.31; C142 1.95 6.76 16.01; C143 2.48 8.02 15.65; C144 3.29 8.48 16.73; H145 3.78 7.55 18.69; H146 2.21 5.54 17.86; H147 1.30 6.15 15.41; H148 2.27 8.57 14.74; H149 3.83 9.42 16.77", "the saddle": "Ge112 1.17 11.94 15.38; O115 1.09 10.90 16.75; H116 1.13 11.20 18.04; La119 0.58 8.76 17.56; C120 -1.47 7.23 16.41; C121 -1.26 8.32 15.52; C122 -1.75 9.49 16.14; C123 -2.25 9.14 17.41; C124 -2.07 7.75 17.58; H125 -1.22 6.20 16.20; H126 -0.81 8.26 14.53; H127 -1.75 10.49 15.71; H128 -2.71 9.81 18.12; H129 -2.38 7.16 18.43; C130 1.11 11.22 19.36; C131 -0.22 10.79 19.76; C132 -0.12 9.55 20.36; C133 1.27 9.19 20.43; C134 2.02 10.20 19.86; H135 1.39 12.28 19.38; H136 -1.13 11.34 19.56; H137 -0.94 8.95 20.72; H138 1.67 8.27 20.85; H139 3.10 10.23 19.76; C140 3.15 7.55 17.83; C141 2.30 6.51 17.40; C142 1.91 6.78 16.07; C143 2.50 8.01 15.68; C144 3.28 8.48 16.77; H145 3.64 7.62 18.80; H146 2.04 5.63 17.97; H147 1.28 6.16 15.45; H148 2.35 8.52 14.74; H149 3.84 9.41 16.80", "the path's end": "Ge112 1.10 11.91 15.40; O115 1.00 10.92 16.79; H116 1.40 11.52 19.02; La119 0.61 8.85 17.46; C120 -1.45 7.25 16.43; C121 -1.32 8.33 15.53; C122 -1.82 9.50 16.16; C123 -2.24 9.14 17.46; C124 -2.01 7.75 17.63; H125 -1.18 6.22 16.22; H126 -0.91 8.28 14.53; H127 -1.86 10.49 15.73; H128 -2.68 9.80 18.19; H129 -2.27 7.16 18.50; C130 1.20 11.09 20.01; C131 -0.22 10.66 20.15; C132 -0.26 9.35 20.47; C133 1.11 8.84 20.56; C134 1.97 9.85 20.28; H135 1.45 11.89 20.72; H136 -1.07 11.31 20.00; H137 -1.15 8.75 20.65; H138 1.38 7.82 20.80; H139 3.05 9.79 20.26; C140 3.21 7.66 17.78; C141 2.37 6.60 17.37; C142 1.97 6.85 16.03; C143 2.55 8.07 15.63; C144 3.33 8.57 16.71; H145 3.71 7.74 18.74; H146 2.11 5.73 17.95; H147 1.33 6.21 15.43; H148 2.39 8.57 14.68; H149 3.88 9.50 16.71"}, "run_times": ["search for the lowest product with the learned potential PET-MAD and D3(BJ), 5 runs (117 to 149 atoms): 473 to 1,348 s each on 16 vCPUs (AMD EPYC, Intel Xeon).", "first guesses at the step's saddles with the learned potential PET-MAD and D3(BJ), 5 runs (117 to 149 atoms): 321 to 591 s each on 16 vCPUs (AMD EPYC, Intel Xeon).", "relaxations with a learned potential, and not DFT, 6 runs (115 to 149 atoms): 29 to 77 s each on one shared H100.", "checks of the proposed structures with the learned potential PET-MAD and D3(BJ), 6 runs (117 to 149 atoms): 31 to 1,009 s each on 8 vCPUs (AMD EPYC, Intel Xeon).", "search for the step's paths with the learned potential PET-MAD and D3(BJ) (149 atoms): 6,391 s on 16 vCPUs (AMD EPYC).", "searches for saddles and their ends with a learned potential, and not DFT, 3 runs (149 atoms): 35 to 221 s each on one shared H100.", "single points of a molecule or a capped cluster in HSE06-D3(BJ), ωB97M-V, r²SCAN+rVV10, in a triple-zeta basis, in PySCF, 2 runs (6 to 11 atoms): 28 to 70 s each on 8 vCPUs (AMD EPYC).", "single points of a molecule or a capped cluster in HSE06-D3(BJ), ωB97M-V, r²SCAN+rVV10, in a triple-zeta basis, in PySCF, 2 runs (26 to 31 atoms): 372 to 423 s each on 16 vCPUs (AMD EPYC, Intel Xeon).", "single points of a molecule or a capped cluster in HSE06-D3(BJ), ωB97M-V, r²SCAN+rVV10, in a triple-zeta basis, in PySCF, 3 runs (37 atoms): 383 to 453 s each on 32 vCPUs (AMD EPYC)."]}